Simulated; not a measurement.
{"material": "amorphous Hf₅₁Zr₂₄La₁₈Y₇ oxide", "family": "amorphous high-κ oxides", "design": {"base": "Hf", "second": "Y", "second_percent": 7, "third": "Zr", "third_percent": 24, "fourth": "La", "fourth_percent": 18, "nitrogen": 0}, "nominal_atomic_percent": {"Hf": 17.74, "La": 6.26, "O": 65.22, "Y": 2.43, "Zr": 8.35}, "method": "One cell of this glass, which learned potentials quenched from the melt and DFT then relaxed. One cell's values scatter about the glass's. Springs kept the hot anions from pairing. So fast a quench leaves more disorder than a real glass has, and the composition may really crystallise or unmix. VASP then calculated the cells in r²SCAN+rVV10 at one k-point, without spin. A cell counts as relaxed if no force is over 0.15 eV/Å. A learned potential proposes how the ions follow a strain or a field, and directions in which it slides are pinned. That can leave one cell's modulus a fifth too high. The moduli are Voigt's averages, an upper bound. Neighbours are counted within 1.32 times the cation's usual distance to its three nearest anions, and their means are over the cations. The mean bond length averages each kind of bond's median. The formation energy is from the elements' crystals and molecules, whose runs had their own cutoff and k-meshes, with no correction. The electrons' responses are plain r²SCAN's. The spectrum is of independent electrons on a finer mesh, with the empty bands raised by HSE06's shift. Tauc's line is fitted where α is 30,000 to 200,000 per cm, and no gap is given where it ends well below the cells' lowest transitions. The index is at 633 nm, from ε∞ in a finite field, with that spectrum's dispersion.", "check_against_measurements": {"summary": "Against measurements on dense films and bulk glasses of oxides and oxynitrides, this method's mean error, and its root-mean-square error in a change, were: density 1% low and 5% (45 cases); Young's modulus 18% low and 21% (29 cases); index 1% high and 3% (34 cases); dielectric constant κ 3% low and 37% (76 cases); Tauc gap 13% low and 23% (31 cases, and 1 with no value). Over amorphous materials of all sorts, they were 1% high and 2% for 50 bond lengths, and 1% high and 13% for 53 coordination numbers. No formation energy or thermal conductivity was compared.", "properties": {"density": {"bar": "met", "least_change_taken_as_resolved": "12%"}, "Young's modulus": {"bar": "missed, with an error in a change of 21% (23% among films), against a bar of 11% and 64% for predicting no change", "least_change_taken_as_resolved": "26%"}, "refractive index": {"bar": "missed, with an error in a change of 4.1% among films, against a bar of 3.5% and 19% for predicting no change", "least_change_taken_as_resolved": "7%"}, "dielectric constant κ": {"bar": "missed, with an error in a change of 37% (45% among films), against a bar of 15% and 90% for predicting no change", "least_change_taken_as_resolved": "57%"}, "Tauc gap": {"bar": "missed, with an error in a change of 23%, against a bar of 9% and 39% for predicting no change", "least_change_taken_as_resolved": "26%"}, "mean bond length": {"bar": "missed, with an error in a change of 2.7% among films, against a bar of 2% and 22% for predicting no change", "least_change_taken_as_resolved": "4%"}, "mean coordination number": {"bar": "missed, with an error in a change of 13% (15% among films), against a bar of 10% and 69% for predicting no change", "least_change_taken_as_resolved": "17%"}}}, "atoms_in_the_cell": {"Hf": 18, "La": 7, "O": 67, "Y": 3, "Zr": 8}, "density_g_per_cm3": 7.741, "youngs_modulus_gpa": 133.076, "mean_coordination": 6.667, "mean_bond_length_angstrom": 2.22, "formation_energy_ev_per_atom": -3.758, "static_dielectric_constant": 23.023, "refractive_index": 2.112, "tauc_gap_ev": 5.253, "bulk_modulus_gpa": 131.451, "shear_modulus_gpa": 49.981, "electronic_dielectric_constant": 4.329, "hse06_gap_between_levels_at_gamma_ev": 5.171, "failures": [], "structure_from_the_learned_potential": {"cubic_cell_side_angstrom": 11.042, "positions_angstrom": {"Hf": [[7.992, 1.343, 1.525], [10.271, 5.409, 4.413], [6.919, 3.681, 3.804], [9.866, 8.724, 4.962], [8.879, 10.508, 7.326], [6.218, 2.207, 7.042], [3.948, 9.695, 7.545], [8.46, 4.341, 7.142], [4.251, 4.859, 7.589], [5.233, 8.415, 10.83], [3.469, 1.807, 5.335], [9.842, 7.305, 7.737], [8.215, 6.76, 10.782], [0.932, 3.774, 6.749], [10.032, 9.576, 10.289], [3.38, 2.173, 9.238], [3.764, 4.734, 3.826], [0.653, 4.773, 9.719]], "La": [[0.592, 7.087, 1.444], [10.028, 2.0, 9.403], [5.255, 4.931, 0.504], [2.194, 10.363, 11.019], [1.599, 2.828, 2.0], [4.799, 1.086, 1.78], [10.069, 1.488, 4.703]], "O": [[2.935, 10.872, 6.036], [9.301, 6.03, 6.093], [2.893, 0.147, 8.68], [8.869, 2.643, 2.884], [10.212, 3.641, 5.617], [0.761, 8.566, 10.631], [6.482, 1.174, 0.156], [0.649, 0.905, 3.009], [6.834, 9.631, 0.048], [6.203, 4.384, 7.343], [1.472, 2.889, 8.81], [8.698, 10.663, 5.222], [6.411, 2.684, 2.195], [8.201, 8.526, 3.734], [3.653, 3.889, 1.931], [4.334, 9.727, 1.227], [8.825, 2.562, 0.213], [0.335, 6.665, 8.797], [8.329, 5.235, 3.505], [2.111, 5.187, 7.916], [10.172, 0.952, 7.146], [1.406, 1.909, 6.15], [1.871, 9.249, 2.211], [6.299, 6.869, 10.027], [1.035, 5.336, 5.372], [6.638, 6.549, 5.622], [10.403, 4.141, 8.112], [10.106, 5.705, 10.992], [7.681, 4.972, 0.599], [10.975, 4.699, 2.579], [4.185, 4.012, 9.54], [5.548, 9.473, 8.946], [6.975, 10.958, 2.739], [2.769, 8.699, 4.522], [8.764, 8.196, 9.353], [3.317, 0.743, 3.525], [5.494, 8.469, 3.593], [5.311, 1.473, 8.79], [10.628, 7.324, 3.653], [2.452, 8.373, 7.306], [5.676, 5.317, 3.108], [5.032, 3.311, 4.642], [0.185, 3.435, 0.156], [7.622, 2.976, 5.564], [2.0, 5.887, 10.697], [3.895, 2.806, 7.117], [4.328, 6.711, 8.332], [0.161, 7.754, 6.16], [5.378, 0.97, 5.583], [7.054, 7.435, 1.439], [8.665, 10.983, 9.36], [8.515, 8.56, 6.602], [2.697, 6.466, 3.307], [0.281, 0.136, 9.982], [7.996, 2.658, 8.154], [3.679, 5.715, 5.738], [3.093, 1.621, 0.134], [5.388, 8.988, 6.426], [0.215, 10.229, 5.124], [4.268, 7.061, 1.032], [9.163, 10.759, 1.017], [7.033, 0.211, 7.358], [10.529, 9.434, 8.12], [9.449, 8.191, 0.821], [8.318, 5.943, 8.442], [2.439, 3.286, 4.263], [3.393, 8.707, 9.851]], "Y": [[6.481, 7.374, 7.657], [6.476, 10.199, 4.953], [1.065, 10.947, 7.348]], "Zr": [[7.889, 9.269, 1.788], [2.112, 7.105, 5.541], [9.423, 4.162, 1.252], [2.349, 7.164, 9.089], [3.747, 8.207, 2.654], [6.862, 6.882, 3.77], [1.812, 10.469, 3.885], [6.636, 0.071, 9.53]]}}, "structure_relaxed_by_dft": {"cubic_cell_side_angstrom": 11.029, "positions_angstrom": {"Hf": [[7.977, 1.338, 1.525], [10.266, 5.399, 4.413], [6.926, 3.674, 3.8], [9.852, 8.721, 4.945], [8.869, 10.494, 7.312], [6.199, 2.214, 7.01], [3.941, 9.682, 7.545], [8.437, 4.335, 7.155], [4.239, 4.86, 7.598], [5.234, 8.406, 10.811], [3.453, 1.809, 5.331], [9.828, 7.294, 7.72], [8.211, 6.739, 10.749], [0.934, 3.755, 6.735], [10.014, 9.558, 10.277], [3.367, 2.161, 9.22], [3.774, 4.737, 3.845], [0.661, 4.768, 9.697]], "La": [[0.59, 7.074, 1.441], [10.025, 1.988, 9.383], [5.252, 4.927, 0.513], [2.19, 10.35, 11.001], [1.609, 2.818, 2.009], [4.803, 1.087, 1.795], [10.059, 1.486, 4.71]], "O": [[2.952, 10.861, 6.04], [9.287, 6.005, 6.098], [2.888, 0.151, 8.672], [8.835, 2.641, 2.89], [10.216, 3.631, 5.601], [0.763, 8.539, 10.591], [6.472, 1.177, 0.148], [0.626, 0.909, 2.998], [6.835, 9.631, 0.034], [6.19, 4.368, 7.344], [1.461, 2.871, 8.773], [8.699, 10.647, 5.207], [6.401, 2.685, 2.185], [8.198, 8.508, 3.723], [3.66, 3.878, 1.955], [4.342, 9.722, 1.224], [8.824, 2.547, 0.218], [0.326, 6.651, 8.781], [8.327, 5.235, 3.519], [2.106, 5.178, 7.932], [10.162, 0.953, 7.143], [1.398, 1.881, 6.12], [1.855, 9.234, 2.191], [6.287, 6.851, 10.01], [1.025, 5.347, 5.402], [6.625, 6.539, 5.629], [10.388, 4.136, 8.1], [10.099, 5.693, 10.963], [7.686, 4.967, 0.612], [10.977, 4.682, 2.586], [4.179, 3.999, 9.539], [5.566, 9.452, 8.926], [6.96, 10.946, 2.733], [2.785, 8.713, 4.506], [8.741, 8.192, 9.329], [3.273, 0.778, 3.506], [5.5, 8.459, 3.586], [5.286, 1.463, 8.752], [10.63, 7.309, 3.651], [2.43, 8.373, 7.291], [5.683, 5.301, 3.116], [5.039, 3.302, 4.664], [0.197, 3.427, 0.151], [7.626, 2.974, 5.565], [1.991, 5.891, 10.689], [3.87, 2.813, 7.108], [4.318, 6.719, 8.324], [0.148, 7.754, 6.144], [5.365, 0.962, 5.562], [7.019, 7.43, 1.414], [8.655, 10.96, 9.343], [8.508, 8.545, 6.583], [2.697, 6.463, 3.328], [0.274, 0.123, 9.968], [7.979, 2.645, 8.156], [3.664, 5.713, 5.75], [3.097, 1.61, 0.136], [5.375, 8.976, 6.414], [0.224, 10.217, 5.121], [4.253, 7.055, 1.029], [9.15, 10.729, 1.023], [7.025, 0.221, 7.33], [10.505, 9.415, 8.109], [9.43, 8.166, 0.809], [8.312, 5.938, 8.454], [2.426, 3.317, 4.294], [3.404, 8.719, 9.816]], "Y": [[6.468, 7.388, 7.661], [6.475, 10.184, 4.954], [1.067, 10.911, 7.333]], "Zr": [[7.865, 9.25, 1.778], [2.106, 7.109, 5.522], [9.431, 4.146, 1.24], [2.33, 7.169, 9.086], [3.749, 8.208, 2.648], [6.862, 6.866, 3.772], [1.799, 10.458, 3.865], [6.626, 0.086, 9.501]]}}, "run_times": ["melt and quench on the learned potential PET-MAD-S 1.6 (with VASP's single points, to correct its pressure), 6 runs (98 to 103 atoms): 4,274 to 8,257 s each on 4 vCPUs (AMD EPYC, Intel Xeon).", "r²SCAN+rVV10 relaxation in VASP, 6 runs (98 to 103 atoms): 377 to 4,743 s each on 16 vCPUs (AMD EPYC, Intel Xeon).", "r²SCAN response to a field in VASP, 4 runs (98 to 103 atoms): 2,362 to 3,726 s each on 16 vCPUs (AMD EPYC, Intel Xeon).", "r²SCAN+rVV10 force constants in VASP, 4 runs (98 to 103 atoms): 761 to 1,417 s each on 16 vCPUs (AMD EPYC, Intel Xeon).", "r²SCAN+rVV10 elastic constants in VASP, 6 runs (98 to 103 atoms): 1,256 to 1,651 s each on 16 vCPUs (AMD EPYC, Intel Xeon).", "HSE06 levels in VASP, 4 runs (98 to 103 atoms): 306 to 360 s each on 16 vCPUs (AMD EPYC, Intel Xeon).", "r²SCAN optical spectrum in VASP, 4 runs (98 to 103 atoms): 816 to 1,203 s each on 16 vCPUs (AMD EPYC, Intel Xeon)."]}